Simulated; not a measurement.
{"formula": "Ca4MgTe5", "space_group": "R-3m", "property": "surface energy and band edges", "of": {"face": "(0 0 0 1)", "termination": "half a plane of Mg, with Te at 1.62 Å beneath it as cut"}, "method": {"name": "r²SCAN+rVV10 on a slab, with HSE06 for the band edges that are marked so", "program": "dft", "known_error": "In our tests on ten faces, ionisation energies were on average 0.4 eV off in HSE06 and 0.8 in r²SCAN, and up to 1.1 and 1.7 too low (MgO), and seven faces' affinities 0.3 and 0.4 eV off on average, and up to 0.9 and 1.2; the surface energy is untested."}, "notes": ["The band edges are the crystal's own, and leave out the face's states in the gap.", "The cut leaves half of one plane on each side, and a face that ends in a whole plane can have very different values.", "The cut breaks 17.7 Mg–Te (3.03 Å) bonds per nm², for the two new faces together.", "The slab is bare and stoichiometric. A learned potential (PET-OMat) chose its cut and starting positions, from which r²SCAN+rVV10 relaxed it, with its middle held. A reconstruction may have been missed.", "The remaining notes are on the crystal's structure and ground state.", "The gap in r²SCAN+rVV10 is typically 20 to 30% too narrow, by our tests.", "With spin–orbit coupling a gap in r²SCAN+rVV10 is usually too narrow, so it needn't be nearer the real one than the gap without."], "values": {"surface_energy_J_per_m2": 0.63, "ionisation_energy_eV": 4.76, "electron_affinity_eV": 2.85, "ionisation_energy_hse06_eV": 4.96, "electron_affinity_hse06_eV": 2.65, "gap_at_face_eV": 1.74, "filled_surface_states_above_valence_top_eV": 0.17, "tensile_surface_stress_averaged_over_directions_N_per_m": -1.1, "outer_atoms_move_out_from_slab_middle_A": {"Mg": -0.97}}, "structure": {"cell": {"a": 4.426, "c": 54.367}, "sites": [["Ca", "6c", 0, 0, 0.2008], ["Ca", "6c", 0, 0, 0.3978], ["Mg", "3a", 0, 0, 0], ["Te", "3b", 0, 0, 0.5], ["Te", "6c", 0, 0, 0.0985], ["Te", "6c", 0, 0, 0.3036]], "relaxed_in": "r²SCAN+rVV10", "starting_structure": "a calculated one from the Alexandria database", "slab": {"atoms": 40, "thickness_A": 36.2, "surface_cell": {"a": 4.43, "b": 7.67, "gamma": 90.0}}}, "ground_state": {"method": "r²SCAN+rVV10", "program": "dft", "energy_above_hull_meV_per_atom": 18, "magnetic_order": "none"}, "notes_on_the_results": {"notes": ["The values leave out spin–orbit coupling, which takes the crystal's gap from 1.91 to 1.65 eV, and can move both band edges."]}, "run_times": {"this_property": ["The learned potential PET-OMat, first guess at the structure, which DFT may not use (10 atoms): 16 s on 4 vCPUs (AMD EPYC).", "The learned potential PET-OMat, screening and relaxations of candidate slabs, 3 runs (at most 128 atoms): from 23 s (1 face) to 5.5 min (14 faces) on 16 vCPUs, summing to 7.0 min.", "r²SCAN+rVV10 relaxation in a fixed cell, 6 runs (cell with vacuum): from 11 s (20 atoms, 12 k-points, 5 steps) to 36 s (60 atoms, 4 k-points, 5 steps) on 16 vCPUs, summing to 2.5 min.", "r²SCAN+rVV10 single point, 8 runs: from 11 s (20 atoms, 15 k-points, cell with vacuum) to 43 s (30 atoms, 10 k-points, cell with vacuum) on 16 vCPUs, summing to 3.1 min.", "r²SCAN+rVV10 single point, 4 runs: from 11 s (10 atoms, 40 k-points) to 59 s (30 atoms, 3 k-points, cell with vacuum) on 4 vCPUs (Intel Xeon), summing to 2.2 min.", "r²SCAN+rVV10 single point with band energies, 3 runs (cell with vacuum): from 68 s (40 atoms, 15 k-points, bands at 26 k-points) to 90 s (60 atoms, 5 k-points, bands at 15 k-points) on 16 vCPUs, summing to 4.1 min.", "r²SCAN+rVV10 single point with band energies (10 atoms, 25 k-points, bands at 1 k-point): 11 s on 4 vCPUs (Intel Xeon).", "HSE06 single point with band energies (10 atoms, 25 k-points, bands at 1 k-point): 8 s on 16 vCPUs (AMD EPYC).", "HSE06 single point, 3 runs (cell with vacuum): from 50 s (30 atoms, 3 k-points) to 55 s (40 atoms, 3 k-points) on 16 vCPUs, summing to 2.6 min.", "Together these used 5.4 vCPU-hours.", "These runs were for 3 cuts of its faces together."]}}